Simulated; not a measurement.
{"material": "amorphous La₅₆Nb₄₄ oxide", "family": "optical oxide films and glasses", "design": {"base": "Nb", "second": "La", "second_percent": 56, "third": null, "third_percent": 0, "fourth": null, "fourth_percent": 0}, "nominal_atomic_percent": {"La": 19.05, "Nb": 14.97, "O": 65.99}, "method": "One cell of this glass, which learned potentials quenched from the melt and DFT then relaxed. One cell's values scatter about the glass's. Springs kept the hot anions from pairing. So fast a quench leaves more disorder than a real glass has, and the composition may really crystallise or unmix. VASP then calculated the cells in r²SCAN+rVV10 at one k-point, without spin. A cell counts as relaxed if no force is over 0.15 eV/Å. A learned potential proposes how the ions follow a strain or a field, and directions in which it slides are pinned. That can leave one cell's modulus a fifth too high. The moduli are Voigt's averages, an upper bound. Neighbours are counted within 1.32 times the cation's usual distance to its three nearest anions, and their means are over the cations. The mean bond length averages each kind of bond's median. The formation energy is from the elements' crystals and molecules, whose runs had their own cutoff and k-meshes, with no correction. The electrons' responses are plain r²SCAN's. The spectrum is of independent electrons on a finer mesh, with the empty bands raised by HSE06's shift. Tauc's line is fitted where α is 30,000 to 200,000 per cm, and no gap is given where it ends well below the cells' lowest transitions. The index is at 633 nm, from ε∞ in a finite field, with that spectrum's dispersion.", "check_against_measurements": {"summary": "Against measurements on dense films and bulk glasses of oxides and oxynitrides, this method's mean error, and its root-mean-square error in a change, were: density 1% low and 5% (45 cases); Young's modulus 18% low and 21% (29 cases); index 1% high and 3% (34 cases); dielectric constant κ 3% low and 37% (76 cases); Tauc gap 13% low and 23% (31 cases, and 1 with no value). Over amorphous materials of all sorts, they were 1% high and 2% for 50 bond lengths, and 1% high and 13% for 53 coordination numbers. No formation energy or thermal conductivity was compared.", "properties": {"density": {"bar": "met", "least_change_taken_as_resolved": "12%"}, "Young's modulus": {"bar": "missed, with an error in a change of 21% (23% among films), against a bar of 11% and 64% for predicting no change", "least_change_taken_as_resolved": "26%"}, "refractive index": {"bar": "missed, with an error in a change of 4.1% among films, against a bar of 3.5% and 19% for predicting no change", "least_change_taken_as_resolved": "7%"}, "dielectric constant κ": {"bar": "missed, with an error in a change of 37% (45% among films), against a bar of 15% and 90% for predicting no change", "least_change_taken_as_resolved": "57%"}, "Tauc gap": {"bar": "missed, with an error in a change of 23%, against a bar of 9% and 39% for predicting no change", "least_change_taken_as_resolved": "26%"}, "mean bond length": {"bar": "missed, with an error in a change of 2.7% among films, against a bar of 2% and 22% for predicting no change", "least_change_taken_as_resolved": "4%"}, "mean coordination number": {"bar": "missed, with an error in a change of 13% (15% among films), against a bar of 10% and 69% for predicting no change", "least_change_taken_as_resolved": "17%"}}}, "known_limit": "In the comparison with measurements, five of nine films with much La or Zr had a calculated κ of 1.6 to 1.8 times the measured one, though two of LaLuO₃ had a third too little. So a rise in κ that comes from adding either may not be real.", "atoms_in_the_cell": {"La": 19, "Nb": 15, "O": 66}, "density_g_per_cm3": 5.801, "youngs_modulus_gpa": 71.2, "mean_coordination": 6.794, "mean_bond_length_angstrom": 2.324, "formation_energy_ev_per_atom": -3.411, "static_dielectric_constant": 24.07, "refractive_index": 2.127, "tauc_gap_ev": 4.69, "bulk_modulus_gpa": 74.922, "shear_modulus_gpa": 26.535, "electronic_dielectric_constant": 4.353, "hse06_gap_between_levels_at_gamma_ev": 4.473, "failures": [], "structure_from_the_learned_potential": {"cubic_cell_side_angstrom": 11.393, "positions_angstrom": {"La": [[2.962, 11.243, 2.518], [5.612, 2.942, 2.1], [8.42, 0.833, 2.721], [5.115, 1.457, 5.762], [6.292, 6.293, 11.165], [0.124, 10.748, 11.16], [5.411, 7.631, 7.469], [5.197, 8.231, 3.573], [0.247, 9.367, 7.858], [9.64, 1.427, 8.473], [3.353, 4.496, 9.424], [8.788, 7.364, 5.761], [9.638, 4.723, 3.112], [11.256, 10.193, 4.156], [5.147, 9.879, 11.392], [2.732, 4.969, 1.722], [1.957, 1.326, 7.753], [10.946, 6.389, 10.388], [1.313, 6.948, 5.214]], "Nb": [[2.697, 7.725, 10.485], [1.599, 8.122, 2.118], [8.642, 8.284, 1.958], [8.101, 10.625, 6.053], [10.743, 4.364, 6.877], [11.357, 3.061, 0.58], [3.032, 10.047, 5.875], [0.95, 2.672, 4.03], [3.272, 1.76, 11.256], [8.331, 9.357, 9.168], [8.466, 3.673, 11.304], [5.944, 5.015, 4.677], [6.273, 1.444, 10.277], [7.252, 4.588, 8.089], [3.077, 4.19, 5.801]], "O": [[4.106, 8.462, 9.514], [8.975, 3.721, 7.39], [1.925, 6.371, 9.404], [10.393, 5.615, 5.367], [6.33, 4.035, 6.583], [9.265, 10.594, 10.252], [0.772, 0.948, 3.396], [8.155, 5.093, 10.049], [1.272, 6.836, 0.773], [2.204, 2.265, 5.395], [10.771, 3.119, 4.83], [4.623, 3.476, 4.58], [10.798, 8.529, 5.809], [6.721, 11.16, 9.747], [6.964, 8.382, 10.051], [7.431, 2.039, 0.48], [1.432, 4.834, 6.562], [4.295, 3.615, 0.052], [9.538, 7.704, 0.512], [7.371, 9.108, 7.381], [7.441, 2.763, 9.414], [9.305, 10.014, 2.303], [3.096, 8.718, 0.773], [2.963, 11.3, 11.265], [7.673, 6.275, 7.573], [4.623, 1.763, 9.526], [3.862, 11.336, 4.61], [0.9, 1.477, 0.57], [1.129, 4.311, 11.25], [6.466, 1.404, 3.535], [9.374, 10.583, 7.55], [8.775, 7.003, 3.302], [2.127, 4.441, 4.054], [11.369, 2.666, 7.537], [6.444, 6.753, 5.234], [5.628, 5.341, 8.998], [9.964, 4.789, 0.569], [0.275, 0.14, 8.962], [3.654, 3.182, 7.296], [7.28, 4.566, 1.11], [2.203, 8.446, 6.786], [5.206, 0.97, 0.484], [4.057, 5.787, 5.93], [3.729, 11.223, 7.187], [7.573, 9.399, 4.721], [2.237, 2.44, 9.856], [6.821, 8.143, 1.481], [3.178, 2.194, 1.815], [9.321, 0.121, 4.888], [10.781, 5.617, 8.165], [2.211, 9.357, 4.077], [3.884, 6.263, 11.25], [5.208, 5.526, 3.008], [1.015, 8.755, 10.17], [0.519, 3.746, 2.355], [9.685, 8.146, 8.925], [7.074, 0.617, 6.633], [10.037, 2.58, 10.551], [0.148, 7.687, 3.23], [1.219, 10.867, 6.193], [4.946, 10.018, 2.234], [2.846, 7.046, 3.085], [7.47, 4.229, 4.014], [4.635, 8.881, 5.74], [9.6, 2.649, 1.789], [0.918, 9.924, 1.863]]}}, "structure_relaxed_by_dft": {"cubic_cell_side_angstrom": 11.336, "positions_angstrom": {"La": [[2.931, 11.171, 2.507], [5.602, 2.875, 2.086], [8.498, 0.957, 2.887], [5.12, 1.476, 5.768], [6.271, 6.223, 11.131], [0.068, 10.736, 11.141], [5.322, 7.579, 7.437], [5.142, 8.15, 3.52], [0.264, 9.314, 7.849], [9.537, 1.417, 8.373], [3.317, 4.481, 9.359], [8.745, 7.314, 5.773], [9.645, 4.828, 3.014], [11.188, 10.112, 4.16], [5.151, 9.803, 0.024], [2.76, 4.943, 1.725], [1.93, 1.31, 7.708], [10.863, 6.388, 10.315], [1.346, 6.904, 5.219]], "Nb": [[2.671, 7.699, 10.459], [1.587, 8.064, 2.135], [8.563, 8.328, 1.962], [8.033, 10.56, 6.065], [10.694, 4.327, 6.806], [0.003, 3.102, 0.498], [3.034, 10.013, 5.847], [0.925, 2.658, 3.958], [3.208, 1.746, 11.216], [8.271, 9.29, 9.136], [8.429, 3.586, 11.247], [5.976, 4.962, 4.631], [6.214, 1.4, 10.2], [7.214, 4.55, 8.064], [3.064, 4.163, 5.757]], "O": [[4.064, 8.448, 9.477], [8.905, 3.694, 7.326], [1.913, 6.384, 9.327], [10.347, 5.588, 5.317], [6.296, 4.021, 6.514], [9.185, 10.512, 10.242], [0.685, 0.927, 3.35], [8.122, 5.047, 9.988], [1.275, 6.793, 0.767], [2.159, 2.26, 5.342], [10.67, 3.105, 4.728], [4.594, 3.464, 4.536], [10.777, 8.452, 5.808], [6.67, 11.051, 9.666], [6.904, 8.292, 9.994], [7.388, 1.983, 0.477], [1.412, 4.786, 6.566], [4.279, 3.578, 0.054], [9.467, 7.682, 0.547], [7.302, 9.054, 7.34], [7.418, 2.723, 9.376], [9.26, 10.067, 2.282], [3.101, 8.676, 0.82], [2.946, 11.235, 11.168], [7.601, 6.245, 7.551], [4.589, 1.745, 9.441], [3.823, 11.327, 4.598], [0.971, 1.512, 0.545], [1.178, 4.328, 11.119], [6.475, 1.395, 3.595], [9.314, 10.478, 7.552], [8.703, 7.042, 3.299], [2.074, 4.459, 4.046], [11.281, 2.602, 7.431], [6.407, 6.704, 5.201], [5.578, 5.284, 8.953], [9.967, 4.779, 0.509], [0.261, 0.12, 8.922], [3.641, 3.142, 7.244], [7.291, 4.525, 1.12], [2.248, 8.413, 6.796], [5.152, 0.958, 0.471], [3.984, 5.793, 5.933], [3.731, 11.159, 7.175], [7.577, 9.366, 4.683], [2.216, 2.433, 9.779], [6.748, 8.148, 1.454], [3.151, 2.199, 1.857], [9.335, 0.126, 4.988], [10.704, 5.553, 8.122], [2.209, 9.276, 4.045], [3.869, 6.24, 11.194], [5.203, 5.464, 2.95], [0.99, 8.742, 10.175], [0.547, 3.746, 2.29], [9.629, 8.079, 8.876], [7.079, 0.666, 6.676], [10.021, 2.535, 10.447], [0.132, 7.564, 3.212], [1.219, 10.805, 6.153], [4.91, 9.994, 2.26], [2.853, 6.99, 3.091], [7.514, 4.216, 3.963], [4.631, 8.848, 5.682], [9.55, 2.689, 1.701], [0.886, 9.856, 1.862]]}}, "run_times": ["melt and quench on the learned potential PET-MAD-S 1.6 (with VASP's single points, to correct its pressure), 6 runs (100 atoms): 8,015 to 11,050 s each on 4 vCPUs (AMD EPYC, Intel Xeon).", "r²SCAN+rVV10 relaxation in VASP, 6 runs (100 atoms): 587 to 2,331 s each on 16 vCPUs (AMD EPYC, Intel Xeon).", "r²SCAN response to a field in VASP, 4 runs (100 atoms): 2,118 to 5,561 s each on 16 vCPUs (AMD EPYC, Intel Xeon).", "r²SCAN+rVV10 force constants in VASP, 4 runs (100 atoms): 965 to 1,272 s each on 16 vCPUs (AMD EPYC, Intel Xeon).", "r²SCAN+rVV10 elastic constants in VASP, 5 runs (100 atoms): 1,329 to 2,719 s each on 16 vCPUs (AMD EPYC, Intel Xeon).", "HSE06 levels in VASP, 4 runs (100 atoms): 413 to 543 s each on 16 vCPUs (AMD EPYC, Intel Xeon).", "r²SCAN optical spectrum in VASP, 4 runs (100 atoms): 1,124 to 1,812 s each on 16 vCPUs (AMD EPYC, Intel Xeon).", "r²SCAN response to a field in VASP (again, by damped steps, as the Born charges had missed their sum rule), 2 runs (100 atoms): 4,326 to 6,353 s each on 16 vCPUs (AMD EPYC, Intel Xeon).", "r²SCAN+rVV10 elastic constants in VASP, with no result: 1,533 s on 16 vCPUs (Intel Xeon)."]}